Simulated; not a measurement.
{"material": "amorphous Al₀.₇Ca₀.₃O₁.₃₅ on 4H-SiC", "family": "amorphous insulators on GaN and silicon carbide", "design": {"channel": "4H-SiC", "host": "Al", "guest": "Ca", "share": 0.3, "nitrogen": 0}, "what": "one periodic stack of amorphous Al₀.₇Ca₀.₃O₁.₃₅ and 4H-SiC(0001), with two interfaces", "formula": "Al34Ca14C120H24O77Si120", "method": "Quenched from the melt with the learned potential PET-MAD, and partly relaxed in r²SCAN with the channel's inner planes held. The barriers use this stack's line-up, HSE06 edges for the channel, and dielectric-dependent PBE0 edges for the vibrating glass. The channel is two mirrored halves, whose backs are capped with hydrogen and face each other across a gap.", "check_against_measurements": {"summary": "Barriers for holes were compared with 18 photoemission values from three groups, mostly of simple oxides on GaN. A change of insulator within one group's values was 0.63 eV off, against 1.03 eV for predicting no change, but among the metal oxides alone it was hardly better than predicting no change. Barriers for electrons failed the same check (1.6 eV off, no better than no change), and oxynitrides, the interface's own dipole and the other properties are unchecked.", "properties": {"barrier for holes": {"bar": "missed, with an error in a change of 0.63 eV, where 0.5 was allowed and predicting no change gives 1.03", "least_change_taken_as_resolved": "0.65 eV"}}, "failed": {"barrier for electrons": "an error in a change of 1.63 eV, against a bar of 0.50 and 1.60 for predicting no change"}}, "known_limit": "Against 12 measured cases on GaN and SiC, ten of this method's conduction edges were within about 0.8 eV, as often high as low. MgO's was about 3 eV too low, and that of an oxide of Al and Ti 1.5 eV too high. So a change in the barrier for electrons between insulators was no better than predicting none.", "caveats": ["By our own rule, a cell is partly crystallised if its cations' strongest Bragg peak is over half a perfect crystal's. Glassy ones have 0.15 to 0.4 of it, and some lie between.", "The hybrid's gaps of these glasses can miss those of real films by about 2 eV either way. Silica's is 9.9 eV against a measured 8.9 (Afanas'ev and Stesmans, 2000), and MgO's barriers on GaN are 2.3 eV for holes and 0.1 for electrons, against a measured 1.2 and 2.8 (Supardan and colleagues, 2019)."], "against_photoemission": "This very pair wasn't compared. In the check's Al₂O₃ on 4H-SiC, the insulator's conduction edge over the channel's valence edge is 0.82 eV below one group's measured value, and the barrier for holes is 0.71 eV above one group's measured value. This design may miss by another amount.", "quench_ps": 13.8, "partly_crystallised": false, "strongest_bragg_peak_of_the_cations": 0.243, "barriers_ev": {"electrons": -0.019, "holes": 3.76}, "r2scan_gap_at_one_k_point_ev": 2.405, "largest_force_left_ev_angstrom": 0.076, "structure_from_learned_potential": {"lattice_angstrom": [[9.228, 5.328, 0.0], [-9.228, 5.328, 0.0], [0.0, 0.0, 47.823]], "sites_fractional": [["Si", 0.9973, 0.499, 0.574], ["Si", 0.1635, 0.8355, 0.573], ["Si", 0.9986, 0.0013, 0.5715], ["Si", 0.1671, 0.3349, 0.5722], ["Si", 0.3323, 0.6659, 0.5727], ["Si", 0.3349, 0.1705, 0.5749], ["Si", 0.5, 0.5011, 0.573], ["Si", 0.6677, 0.8408, 0.5731], ["Si", 0.4972, 0.9983, 0.5739], ["Si", 0.6717, 0.3329, 0.572], ["Si", 0.8338, 0.6676, 0.5735], ["Si", 0.8353, 0.1679, 0.5728], ["C", 0.165, 0.6668, 0.561], ["C", 0.3325, 0.0014, 0.5606], ["C", 0.1672, 0.1679, 0.5601], ["C", 0.3341, 0.501, 0.5594], ["C", 0.4983, 0.8328, 0.5599], ["C", 0.5031, 0.3355, 0.5605], ["C", 0.6675, 0.6705, 0.561], ["C", 0.8338, 0.003, 0.5591], ["C", 0.6662, 0.1632, 0.5599], ["C", 0.8353, 0.5032, 0.5595], ["C", 0.9981, 0.8339, 0.5593], ["C", 0.9994, 0.3351, 0.5598], ["Si", 0.1661, 0.6665, 0.5208], ["Si", 0.3332, 0.0004, 0.5209], ["Si", 0.167, 0.1668, 0.5205], ["Si", 0.3336, 0.5002, 0.5202], ["Si", 0.4996, 0.8332, 0.5205], ["Si", 0.5003, 0.3335, 0.5208], ["Si", 0.6668, 0.6674, 0.5208], ["Si", 0.8332, 0.0007, 0.52], ["Si", 0.6663, 0.1655, 0.5205], ["Si", 0.834, 0.5009, 0.5204], ["Si", 0.9996, 0.8332, 0.5202], ["Si", 0.9995, 0.3336, 0.5204], ["C", 0.1667, 0.5, 0.5073], ["C", 0.3333, 0.8333, 0.5073], ["C", 0.1667, 1.0, 0.5073], ["C", 0.3333, 0.3333, 0.5073], ["C", 0.5, 0.6667, 0.5073], ["C", 0.5, 0.1667, 0.5073], ["C", 0.6667, 0.5, 0.5073], ["C", 0.8333, 0.8333, 0.5073], ["C", 0.6667, 1.0, 0.5073], ["C", 0.8333, 0.3333, 0.5073], ["C", 0.0, 0.6667, 0.5073], ["C", 0.0, 0.1667, 0.5073], ["Si", 0.1667, 0.5, 0.4677], ["Si", 0.3333, 0.8333, 0.4677], ["Si", 0.1667, 1.0, 0.4677], ["Si", 0.3333, 0.3333, 0.4677], ["Si", 0.5, 0.6667, 0.4677], ["Si", 0.5, 0.1667, 0.4677], ["Si", 0.6667, 0.5, 0.4677], ["Si", 0.8333, 0.8333, 0.4677], ["Si", 0.6667, 1.0, 0.4677], ["Si", 0.8333, 0.3333, 0.4677], ["Si", 0.0, 0.6667, 0.4677], ["Si", 0.0, 0.1667, 0.4677], ["C", 0.1667, 0.6667, 0.4546], ["C", 0.3333, 0.0, 0.4546], ["C", 0.1667, 0.1667, 0.4546], ["C", 0.3333, 0.5, 0.4546], ["C", 0.5, 0.8333, 0.4546], ["C", 0.5, 0.3333, 0.4546], ["C", 0.6667, 0.6667, 0.4546], ["C", 0.8333, 0.0, 0.4546], ["C", 0.6667, 0.1667, 0.4546], ["C", 0.8333, 0.5, 0.4546], ["C", 0.0, 0.8333, 0.4546], ["C", 0.0, 0.3333, 0.4546], ["Si", 0.1667, 0.6667, 0.4151], ["Si", 0.3333, 0.0, 0.4151], ["Si", 0.1667, 0.1667, 0.4151], ["Si", 0.3333, 0.5, 0.4151], ["Si", 0.5, 0.8333, 0.4151], ["Si", 0.5, 0.3333, 0.4151], ["Si", 0.6667, 0.6667, 0.4151], ["Si", 0.8333, 0.0, 0.4151], ["Si", 0.6667, 0.1667, 0.4151], ["Si", 0.8333, 0.5, 0.4151], ["Si", 0.0, 0.8333, 0.4151], ["Si", 0.0, 0.3333, 0.4151], ["C", 1.0, 0.5, 0.402], ["C", 0.1667, 0.8333, 0.402], ["C", 0.0, 0.0, 0.402], ["C", 0.1667, 0.3333, 0.402], ["C", 0.3333, 0.6667, 0.402], ["C", 0.3333, 0.1667, 0.402], ["C", 0.5, 0.5, 0.402], ["C", 0.6667, 0.8333, 0.402], ["C", 0.5, 1.0, 0.402], ["C", 0.6667, 0.3333, 0.402], ["C", 0.8333, 0.6667, 0.402], ["C", 0.8333, 0.1667, 0.402], ["Si", 1.0, 0.5, 0.3624], ["Si", 0.1667, 0.8333, 0.3624], ["Si", 0.0, 0.0, 0.3624], ["Si", 0.1667, 0.3333, 0.3624], ["Si", 0.3333, 0.6667, 0.3624], ["Si", 0.3333, 0.1667, 0.3624], ["Si", 0.5, 0.5, 0.3624], ["Si", 0.6667, 0.8333, 0.3624], ["Si", 0.5, 1.0, 0.3624], ["Si", 0.6667, 0.3333, 0.3624], ["Si", 0.8333, 0.6667, 0.3624], ["Si", 0.8333, 0.1667, 0.3624], ["C", 0.1667, 0.6667, 0.3493], ["C", 0.3333, 0.0, 0.3493], ["C", 0.1667, 0.1667, 0.3493], ["C", 0.3333, 0.5, 0.3493], ["C", 0.5, 0.8333, 0.3493], ["C", 0.5, 0.3333, 0.3493], ["C", 0.6667, 0.6667, 0.3493], ["C", 0.8333, 0.0, 0.3493], ["C", 0.6667, 0.1667, 0.3493], ["C", 0.8333, 0.5, 0.3493], ["C", 0.0, 0.8333, 0.3493], ["C", 0.0, 0.3333, 0.3493], ["H", 0.1667, 0.6667, 0.3269], ["H", 0.3333, 0.0, 0.3269], ["H", 0.1667, 0.1667, 0.3269], ["H", 0.3333, 0.5, 0.3269], ["H", 0.5, 0.8333, 0.3269], ["H", 0.5, 0.3333, 0.3269], ["H", 0.6667, 0.6667, 0.3269], ["H", 0.8333, 0.0, 0.3269], ["H", 0.6667, 0.1667, 0.3269], ["H", 0.8333, 0.5, 0.3269], ["H", 0.0, 0.8333, 0.3269], ["H", 0.0, 0.3333, 0.3269], ["Si", 0.0015, 0.501, 0.0016], ["Si", 0.1682, 0.836, 0.9978], ["Si", 0.0065, 0.0118, 0.9998], ["Si", 0.1699, 0.3392, 0.0], ["Si", 0.3365, 0.6705, 0.0006], ["Si", 0.3347, 0.1693, 0.0022], ["Si", 0.5009, 0.5025, 0.9995], ["Si", 0.6681, 0.8373, 0.9991], ["Si", 0.5003, 0.0029, 0.9994], ["Si", 0.6663, 0.3337, 0.9994], ["Si", 0.8316, 0.6656, 0.0013], ["Si", 0.8354, 0.1721, 0.9981], ["C", 0.169, 0.6707, 0.0126], ["C", 0.3323, 0.9997, 0.0131], ["C", 0.1691, 0.1724, 0.0144], ["C", 0.3362, 0.5041, 0.0134], ["C", 0.5026, 0.8369, 0.013], ["C", 0.5028, 0.3375, 0.013], ["C", 0.6669, 0.6698, 0.0129], ["C", 0.835, 0.0032, 0.0118], ["C", 0.6674, 0.1691, 0.0127], ["C", 0.8332, 0.5001, 0.0139], ["C", 0.0013, 0.8377, 0.0115], ["C", 0.0021, 0.3354, 0.0132], ["Si", 0.1674, 0.6678, 0.0525], ["Si", 0.3329, 0.9993, 0.0525], ["Si", 0.1666, 0.1676, 0.0531], ["Si", 0.3338, 0.5005, 0.0527], ["Si", 0.5008, 0.8342, 0.0525], ["Si", 0.5009, 0.3344, 0.0526], ["Si", 0.6664, 0.6673, 0.0526], ["Si", 0.8334, 0.0005, 0.052], ["Si", 0.6669, 0.1672, 0.0522], ["Si", 0.8329, 0.4993, 0.053], ["Si", 0.0007, 0.8345, 0.0521], ["Si", 0.0001, 0.3332, 0.0525], ["C", 0.1667, 0.5, 0.0657], ["C", 0.3333, 0.8333, 0.0657], ["C", 0.1667, 1.0, 0.0657], ["C", 0.3333, 0.3333, 0.0657], ["C", 0.5, 0.6667, 0.0657], ["C", 0.5, 0.1667, 0.0657], ["C", 0.6667, 0.5, 0.0657], ["C", 0.8333, 0.8333, 0.0657], ["C", 0.6667, 1.0, 0.0657], ["C", 0.8333, 0.3333, 0.0657], ["C", 0.0, 0.6667, 0.0657], ["C", 0.0, 0.1667, 0.0657], ["Si", 0.1667, 0.5, 0.1053], ["Si", 0.3333, 0.8333, 0.1053], ["Si", 0.1667, 1.0, 0.1053], ["Si", 0.3333, 0.3333, 0.1053], ["Si", 0.5, 0.6667, 0.1053], ["Si", 0.5, 0.1667, 0.1053], ["Si", 0.6667, 0.5, 0.1053], ["Si", 0.8333, 0.8333, 0.1053], ["Si", 0.6667, 1.0, 0.1053], ["Si", 0.8333, 0.3333, 0.1053], ["Si", 0.0, 0.6667, 0.1053], ["Si", 0.0, 0.1667, 0.1053], ["C", 0.1667, 0.6667, 0.1185], ["C", 0.3333, 0.0, 0.1185], ["C", 0.1667, 0.1667, 0.1185], ["C", 0.3333, 0.5, 0.1185], ["C", 0.5, 0.8333, 0.1185], ["C", 0.5, 0.3333, 0.1185], ["C", 0.6667, 0.6667, 0.1185], ["C", 0.8333, 0.0, 0.1185], ["C", 0.6667, 0.1667, 0.1185], ["C", 0.8333, 0.5, 0.1185], ["C", 0.0, 0.8333, 0.1185], ["C", 0.0, 0.3333, 0.1185], ["Si", 0.1667, 0.6667, 0.158], ["Si", 0.3333, 0.0, 0.158], ["Si", 0.1667, 0.1667, 0.158], ["Si", 0.3333, 0.5, 0.158], ["Si", 0.5, 0.8333, 0.158], ["Si", 0.5, 0.3333, 0.158], ["Si", 0.6667, 0.6667, 0.158], ["Si", 0.8333, 0.0, 0.158], ["Si", 0.6667, 0.1667, 0.158], ["Si", 0.8333, 0.5, 0.158], ["Si", 0.0, 0.8333, 0.158], ["Si", 0.0, 0.3333, 0.158], ["C", 1.0, 0.5, 0.171], ["C", 0.1667, 0.8333, 0.171], ["C", 0.0, 0.0, 0.171], ["C", 0.1667, 0.3333, 0.171], ["C", 0.3333, 0.6667, 0.171], ["C", 0.3333, 0.1667, 0.171], ["C", 0.5, 0.5, 0.171], ["C", 0.6667, 0.8333, 0.171], ["C", 0.5, 1.0, 0.171], ["C", 0.6667, 0.3333, 0.171], ["C", 0.8333, 0.6667, 0.171], ["C", 0.8333, 0.1667, 0.171], ["Si", 1.0, 0.5, 0.2106], ["Si", 0.1667, 0.8333, 0.2106], ["Si", 0.0, 0.0, 0.2106], ["Si", 0.1667, 0.3333, 0.2106], ["Si", 0.3333, 0.6667, 0.2106], ["Si", 0.3333, 0.1667, 0.2106], ["Si", 0.5, 0.5, 0.2106], ["Si", 0.6667, 0.8333, 0.2106], ["Si", 0.5, 1.0, 0.2106], ["Si", 0.6667, 0.3333, 0.2106], ["Si", 0.8333, 0.6667, 0.2106], ["Si", 0.8333, 0.1667, 0.2106], ["C", 0.1667, 0.6667, 0.2238], ["C", 0.3333, 0.0, 0.2238], ["C", 0.1667, 0.1667, 0.2238], ["C", 0.3333, 0.5, 0.2238], ["C", 0.5, 0.8333, 0.2238], ["C", 0.5, 0.3333, 0.2238], ["C", 0.6667, 0.6667, 0.2238], ["C", 0.8333, 0.0, 0.2238], ["C", 0.6667, 0.1667, 0.2238], ["C", 0.8333, 0.5, 0.2238], ["C", 0.0, 0.8333, 0.2238], ["C", 0.0, 0.3333, 0.2238], ["H", 0.1667, 0.6667, 0.2462], ["H", 0.3333, 0.0, 0.2462], ["H", 0.1667, 0.1667, 0.2462], ["H", 0.3333, 0.5, 0.2462], ["H", 0.5, 0.8333, 0.2462], ["H", 0.5, 0.3333, 0.2462], ["H", 0.6667, 0.6667, 0.2462], ["H", 0.8333, 0.0, 0.2462], ["H", 0.6667, 0.1667, 0.2462], ["H", 0.8333, 0.5, 0.2462], ["H", 0.0, 0.8333, 0.2462], ["H", 0.0, 0.3333, 0.2462], ["O", 0.2743, 0.2086, 0.9188], ["O", 0.9874, 0.4849, 0.6088], ["O", 0.4802, 0.0689, 0.6891], ["O", 0.9869, 0.6513, 0.8649], ["O", 0.8404, 0.6724, 0.6083], ["Al", 0.6575, 0.1427, 0.6732], ["O", 0.9807, 0.345, 0.6558], ["O", 0.8659, 0.7406, 0.8185], ["O", 0.0206, 0.1387, 0.6529], ["Ca", 0.1642, 0.1964, 0.7883], ["Al", 0.1253, 0.8201, 0.8793], ["Al", 0.5486, 0.4539, 0.7077], ["O", 0.0172, 0.5327, 0.7313], ["O", 0.6933, 0.9247, 0.8051], ["Al", 0.6732, 0.0358, 0.7271], ["O", 0.0829, 0.8735, 0.6552], ["Al", 0.2066, 0.2096, 0.7158], ["Al", 0.1806, 0.6852, 0.7243], ["Al", 0.7157, 0.3304, 0.8031], ["Ca", 0.1677, 0.6398, 0.9361], ["O", 0.6808, 0.1506, 0.8091], ["Ca", 0.6677, 0.0359, 0.9371], ["O", 0.8352, 0.1741, 0.9648], ["O", 0.5106, 0.8901, 0.8537], ["O", 0.4055, 0.2746, 0.7178], ["O", 0.1979, 0.0787, 0.6914], ["O", 0.1581, 0.9823, 0.8009], ["Al", 0.8014, 0.104, 0.7869], ["O", 0.0976, 0.7223, 0.8098], ["Al", 0.386, 0.9285, 0.7631], ["O", 0.9778, 0.2351, 0.7948], ["O", 0.6304, 0.5284, 0.677], ["O", 0.146, 0.3252, 0.7012], ["O", 0.3726, 0.8469, 0.6534], ["O", 0.8062, 0.0521, 0.7511], ["Al", 0.0216, 0.9861, 0.6727], ["O", 0.3458, 0.6699, 0.9659], ["Ca", 0.4911, 0.4204, 0.92], ["O", 0.6748, 0.8751, 0.607], ["O", 0.9056, 0.5589, 0.9201], ["Ca", 0.5328, 0.251, 0.7548], ["O", 0.8542, 0.8732, 0.6507], ["Al", 0.8335, 0.007, 0.6295], ["O", 0.825, 0.6461, 0.9669], ["Ca", 0.0398, 0.4645, 0.7889], ["Al", 0.838, 0.4963, 0.9531], ["Al", 0.9576, 0.2125, 0.686], ["O", 0.7807, 0.1748, 0.7014], ["Ca", 0.4305, 0.6331, 0.7526], ["O", 0.9392, 0.0451, 0.7004], ["O", 0.7015, 0.3342, 0.605], ["O", 0.9208, 0.668, 0.7644], ["Al", 0.1945, 0.1977, 0.9509], ["O", 0.8492, 0.1725, 0.6083], ["O", 0.4972, 0.5069, 0.6075], ["O", 0.5775, 0.6358, 0.8252], ["Ca", 0.9702, 0.8387, 0.9428], ["Al", 0.8565, 0.5011, 0.7455], ["O", 0.4949, 0.0023, 0.9657], ["O", 0.14, 0.8317, 0.6072], ["O", 0.9754, 0.9861, 0.6059], ["O", 0.5025, 0.5171, 0.9649], ["Al", 0.9198, 0.9859, 0.738], ["O", 0.5696, 0.3635, 0.7991], ["O", 0.1648, 0.8329, 0.963], ["Ca", 0.3554, 0.0359, 0.9352], ["Al", 0.3977, 0.847, 0.6896], ["Ca", 0.6748, 0.7664, 0.6833], ["Al", 0.9363, 0.6294, 0.8303], ["Al", 0.9712, 0.8358, 0.6253], ["O", 0.1796, 0.3384, 0.9659], ["O", 0.866, 0.4526, 0.8211], ["O", 0.9864, 0.8296, 0.8972], ["O", 0.3335, 0.6606, 0.6075], ["O", 0.2909, 0.7397, 0.7551], ["O", 0.3299, 0.1741, 0.9684], ["Ca", 0.3232, 0.0231, 0.6386], ["Al", 0.4137, 0.9325, 0.8786], ["O", 0.687, 0.017, 0.6521], ["O", 0.2816, 0.4531, 0.6541], ["O", 0.6928, 0.4993, 0.7339], ["O", 0.5544, 0.8737, 0.7089], ["O", 0.7893, 0.3543, 0.7684], ["Ca", 0.5742, 0.6934, 0.8712], ["Al", 0.5645, 0.9674, 0.8204], ["O", 0.5176, 0.7161, 0.649], ["O", 0.1048, 0.1217, 0.7451], ["O", 0.1742, 0.347, 0.6058], ["O", 0.5244, 0.0574, 0.9028], ["Al", 0.2934, 0.497, 0.6903], ["O", 0.713, 0.2982, 0.6545], ["Al", 0.8602, 0.6332, 0.8923], ["O", 0.6528, 0.8265, 0.9639], ["Al", 0.0002, 0.819, 0.7899], ["O", 0.4011, 0.9276, 0.8015], ["O", 0.5662, 0.048, 0.7535], ["O", 0.6308, 0.6474, 0.7744], ["Al", 0.5162, 0.4976, 0.7994], ["O", 0.2697, 0.6435, 0.6971], ["O", 0.2664, 0.9308, 0.8548], ["Al", 0.7772, 0.6929, 0.7511], ["Al", 0.5289, 0.8742, 0.6321], ["Ca", 0.1516, 0.6695, 0.6382], ["O", 0.4762, 0.6398, 0.9147], ["O", 0.2462, 0.8524, 0.7068], ["Al", 0.2412, 0.8998, 0.8185], ["O", 0.4898, 0.9839, 0.6079], ["O", 0.8844, 0.8785, 0.7744], ["O", 0.4408, 0.5371, 0.7125], ["O", 0.2569, 0.8143, 0.9007], ["Al", 0.1145, 0.3153, 0.6393], ["Al", 0.3252, 0.0453, 0.7102], ["Al", 0.4065, 0.571, 0.6283], ["O", 0.3238, 0.0367, 0.7479], ["Al", 0.4965, 0.6682, 0.9502], ["O", 0.8114, 0.805, 0.7233], ["Al", 0.8396, 0.3231, 0.6274], ["Al", 0.727, 0.7749, 0.8037], ["O", 0.6797, 0.5718, 0.8881], ["Ca", 0.6537, 0.4668, 0.6357], ["O", 0.3378, 0.177, 0.6082], ["O", 0.3463, 0.4363, 0.7843], ["O", 0.9931, 0.5025, 0.9673], ["O", 0.0322, 0.0389, 0.9651], ["O", 0.6756, 0.3488, 0.9646]]}, "structure_after_r2scan": {"lattice_angstrom": [[9.228, 5.328, 0.0], [-9.228, 5.328, 0.0], [0.0, 0.0, 47.823]], "sites_fractional": [["Si", 0.9955, 0.495, 0.5742], ["Si", 0.1622, 0.8327, 0.5727], ["Si", 0.9966, 0.9972, 0.5715], ["Si", 0.1657, 0.332, 0.5722], ["Si", 0.3319, 0.6634, 0.5726], ["Si", 0.3344, 0.1678, 0.575], ["Si", 0.4987, 0.4981, 0.5728], ["Si", 0.6656, 0.836, 0.5727], ["Si", 0.4959, 0.9947, 0.5738], ["Si", 0.6705, 0.3293, 0.572], ["Si", 0.8317, 0.6631, 0.5731], ["Si", 0.8337, 0.1637, 0.5727], ["C", 0.164, 0.664, 0.5613], ["C", 0.3315, 0.9989, 0.5607], ["C", 0.1658, 0.1649, 0.5604], ["C", 0.3326, 0.4981, 0.5594], ["C", 0.4972, 0.83, 0.5597], ["C", 0.5023, 0.3329, 0.5606], ["C", 0.666, 0.6671, 0.5608], ["C", 0.8323, 0.9993, 0.5591], ["C", 0.6649, 0.1601, 0.5599], ["C", 0.8339, 0.4995, 0.5595], ["C", 0.9967, 0.8308, 0.5592], ["C", 0.9982, 0.3318, 0.56], ["Si", 0.1659, 0.6659, 0.5209], ["Si", 0.3331, 0.0001, 0.5209], ["Si", 0.1667, 0.1662, 0.5207], ["Si", 0.3334, 0.4998, 0.5202], ["Si", 0.4993, 0.8327, 0.5204], ["Si", 0.5003, 0.333, 0.5208], ["Si", 0.6666, 0.6668, 0.5207], ["Si", 0.833, 0.0001, 0.52], ["Si", 0.6661, 0.1649, 0.5205], ["Si", 0.8339, 0.5003, 0.5203], ["Si", 0.9993, 0.8327, 0.5201], ["Si", 0.9993, 0.3331, 0.5205], ["C", 0.1667, 0.5, 0.5073], ["C", 0.3333, 0.8333, 0.5073], ["C", 0.1667, 1.0, 0.5073], ["C", 0.3333, 0.3333, 0.5073], ["C", 0.5, 0.6667, 0.5073], ["C", 0.5, 0.1667, 0.5073], ["C", 0.6667, 0.5, 0.5073], ["C", 0.8333, 0.8333, 0.5073], ["C", 0.6667, 1.0, 0.5073], ["C", 0.8333, 0.3333, 0.5073], ["C", 0.0, 0.6667, 0.5073], ["C", 0.0, 0.1667, 0.5073], ["Si", 0.1667, 0.5, 0.4677], ["Si", 0.3333, 0.8333, 0.4677], ["Si", 0.1667, 1.0, 0.4677], ["Si", 0.3333, 0.3333, 0.4677], ["Si", 0.5, 0.6667, 0.4677], ["Si", 0.5, 0.1667, 0.4677], ["Si", 0.6667, 0.5, 0.4677], ["Si", 0.8333, 0.8333, 0.4677], ["Si", 0.6667, 1.0, 0.4677], ["Si", 0.8333, 0.3333, 0.4677], ["Si", 0.0, 0.6667, 0.4677], ["Si", 0.0, 0.1667, 0.4677], ["C", 0.1667, 0.6667, 0.4546], ["C", 0.3333, 0.0, 0.4546], ["C", 0.1667, 0.1667, 0.4546], ["C", 0.3333, 0.5, 0.4546], ["C", 0.5, 0.8333, 0.4546], ["C", 0.5, 0.3333, 0.4546], ["C", 0.6667, 0.6667, 0.4546], ["C", 0.8333, 0.0, 0.4546], ["C", 0.6667, 0.1667, 0.4546], ["C", 0.8333, 0.5, 0.4546], ["C", 0.0, 0.8333, 0.4546], ["C", 0.0, 0.3333, 0.4546], ["Si", 0.1667, 0.6667, 0.4151], ["Si", 0.3333, 0.0, 0.4151], ["Si", 0.1667, 0.1667, 0.4151], ["Si", 0.3333, 0.5, 0.4151], ["Si", 0.5, 0.8333, 0.4151], ["Si", 0.5, 0.3333, 0.4151], ["Si", 0.6667, 0.6667, 0.4151], ["Si", 0.8333, 0.0, 0.4151], ["Si", 0.6667, 0.1667, 0.4151], ["Si", 0.8333, 0.5, 0.4151], ["Si", 0.0, 0.8333, 0.4151], ["Si", 0.0, 0.3333, 0.4151], ["C", 1.0, 0.5, 0.402], ["C", 0.1667, 0.8333, 0.402], ["C", 0.0, 0.0, 0.402], ["C", 0.1667, 0.3333, 0.402], ["C", 0.3333, 0.6667, 0.402], ["C", 0.3333, 0.1667, 0.402], ["C", 0.5, 0.5, 0.402], ["C", 0.6667, 0.8333, 0.402], ["C", 0.5, 1.0, 0.402], ["C", 0.6667, 0.3333, 0.402], ["C", 0.8333, 0.6667, 0.402], ["C", 0.8333, 0.1667, 0.402], ["Si", 1.0, 0.5, 0.3624], ["Si", 0.1667, 0.8333, 0.3624], ["Si", 0.0, 0.0, 0.3624], ["Si", 0.1667, 0.3333, 0.3624], ["Si", 0.3333, 0.6667, 0.3624], ["Si", 0.3333, 0.1667, 0.3624], ["Si", 0.5, 0.5, 0.3624], ["Si", 0.6667, 0.8333, 0.3624], ["Si", 0.5, 1.0, 0.3624], ["Si", 0.6667, 0.3333, 0.3624], ["Si", 0.8333, 0.6667, 0.3624], ["Si", 0.8333, 0.1667, 0.3624], ["C", 0.1667, 0.6667, 0.3493], ["C", 0.3333, 0.0, 0.3493], ["C", 0.1667, 0.1667, 0.3493], ["C", 0.3333, 0.5, 0.3493], ["C", 0.5, 0.8333, 0.3493], ["C", 0.5, 0.3333, 0.3493], ["C", 0.6667, 0.6667, 0.3493], ["C", 0.8333, 0.0, 0.3493], ["C", 0.6667, 0.1667, 0.3493], ["C", 0.8333, 0.5, 0.3493], ["C", 0.0, 0.8333, 0.3493], ["C", 0.0, 0.3333, 0.3493], ["H", 0.1667, 0.6667, 0.3269], ["H", 0.3333, 0.0, 0.3269], ["H", 0.1667, 0.1667, 0.3269], ["H", 0.3333, 0.5, 0.3269], ["H", 0.5, 0.8333, 0.3269], ["H", 0.5, 0.3333, 0.3269], ["H", 0.6667, 0.6667, 0.3269], ["H", 0.8333, 0.0, 0.3269], ["H", 0.6667, 0.1667, 0.3269], ["H", 0.8333, 0.5, 0.3269], ["H", 0.0, 0.8333, 0.3269], ["H", 0.0, 0.3333, 0.3269], ["Si", 0.0006, 0.499, 0.0018], ["Si", 0.1677, 0.8343, 0.9981], ["Si", 0.0052, 0.0087, 0.9998], ["Si", 0.1689, 0.337, 0.0001], ["Si", 0.3358, 0.6687, 0.0008], ["Si", 0.3346, 0.1683, 0.002], ["Si", 0.5002, 0.5011, 0.0], ["Si", 0.667, 0.8355, 0.9992], ["Si", 0.5002, 0.0018, 0.9995], ["Si", 0.6651, 0.3322, 0.9996], ["Si", 0.831, 0.6647, 0.0014], ["Si", 0.8347, 0.1699, 0.9981], ["C", 0.1683, 0.6689, 0.0126], ["C", 0.3324, 0.9992, 0.013], ["C", 0.1686, 0.1704, 0.0142], ["C", 0.3349, 0.5021, 0.0135], ["C", 0.5019, 0.8358, 0.0131], ["C", 0.5018, 0.3359, 0.0131], ["C", 0.6665, 0.6686, 0.013], ["C", 0.8345, 0.0016, 0.0118], ["C", 0.6671, 0.1679, 0.0127], ["C", 0.8326, 0.4991, 0.0139], ["C", 0.0007, 0.8359, 0.0116], ["C", 0.0014, 0.3337, 0.0132], ["Si", 0.1673, 0.6675, 0.0525], ["Si", 0.3328, 0.9991, 0.0524], ["Si", 0.1665, 0.1672, 0.053], ["Si", 0.3334, 0.5001, 0.0527], ["Si", 0.5006, 0.8339, 0.0525], ["Si", 0.5007, 0.334, 0.0527], ["Si", 0.6663, 0.6672, 0.0526], ["Si", 0.8332, 0.0, 0.052], ["Si", 0.6668, 0.167, 0.0521], ["Si", 0.8326, 0.499, 0.053], ["Si", 0.0005, 0.8342, 0.0521], ["Si", 1.0, 0.3328, 0.0525], ["C", 0.1667, 0.5, 0.0657], ["C", 0.3333, 0.8333, 0.0657], ["C", 0.1667, 1.0, 0.0657], ["C", 0.3333, 0.3333, 0.0657], ["C", 0.5, 0.6667, 0.0657], ["C", 0.5, 0.1667, 0.0657], ["C", 0.6667, 0.5, 0.0657], ["C", 0.8333, 0.8333, 0.0657], ["C", 0.6667, 1.0, 0.0657], ["C", 0.8333, 0.3333, 0.0657], ["C", 0.0, 0.6667, 0.0657], ["C", 0.0, 0.1667, 0.0657], ["Si", 0.1667, 0.5, 0.1053], ["Si", 0.3333, 0.8333, 0.1053], ["Si", 0.1667, 1.0, 0.1053], ["Si", 0.3333, 0.3333, 0.1053], ["Si", 0.5, 0.6667, 0.1053], ["Si", 0.5, 0.1667, 0.1053], ["Si", 0.6667, 0.5, 0.1053], ["Si", 0.8333, 0.8333, 0.1053], ["Si", 0.6667, 1.0, 0.1053], ["Si", 0.8333, 0.3333, 0.1053], ["Si", 0.0, 0.6667, 0.1053], ["Si", 0.0, 0.1667, 0.1053], ["C", 0.1667, 0.6667, 0.1185], ["C", 0.3333, 0.0, 0.1185], ["C", 0.1667, 0.1667, 0.1185], ["C", 0.3333, 0.5, 0.1185], ["C", 0.5, 0.8333, 0.1185], ["C", 0.5, 0.3333, 0.1185], ["C", 0.6667, 0.6667, 0.1185], ["C", 0.8333, 0.0, 0.1185], ["C", 0.6667, 0.1667, 0.1185], ["C", 0.8333, 0.5, 0.1185], ["C", 0.0, 0.8333, 0.1185], ["C", 0.0, 0.3333, 0.1185], ["Si", 0.1667, 0.6667, 0.158], ["Si", 0.3333, 0.0, 0.158], ["Si", 0.1667, 0.1667, 0.158], ["Si", 0.3333, 0.5, 0.158], ["Si", 0.5, 0.8333, 0.158], ["Si", 0.5, 0.3333, 0.158], ["Si", 0.6667, 0.6667, 0.158], ["Si", 0.8333, 0.0, 0.158], ["Si", 0.6667, 0.1667, 0.158], ["Si", 0.8333, 0.5, 0.158], ["Si", 0.0, 0.8333, 0.158], ["Si", 0.0, 0.3333, 0.158], ["C", 1.0, 0.5, 0.171], ["C", 0.1667, 0.8333, 0.171], ["C", 0.0, 0.0, 0.171], ["C", 0.1667, 0.3333, 0.171], ["C", 0.3333, 0.6667, 0.171], ["C", 0.3333, 0.1667, 0.171], ["C", 0.5, 0.5, 0.171], ["C", 0.6667, 0.8333, 0.171], ["C", 0.5, 1.0, 0.171], ["C", 0.6667, 0.3333, 0.171], ["C", 0.8333, 0.6667, 0.171], ["C", 0.8333, 0.1667, 0.171], ["Si", 1.0, 0.5, 0.2106], ["Si", 0.1667, 0.8333, 0.2106], ["Si", 0.0, 0.0, 0.2106], ["Si", 0.1667, 0.3333, 0.2106], ["Si", 0.3333, 0.6667, 0.2106], ["Si", 0.3333, 0.1667, 0.2106], ["Si", 0.5, 0.5, 0.2106], ["Si", 0.6667, 0.8333, 0.2106], ["Si", 0.5, 1.0, 0.2106], ["Si", 0.6667, 0.3333, 0.2106], ["Si", 0.8333, 0.6667, 0.2106], ["Si", 0.8333, 0.1667, 0.2106], ["C", 0.1667, 0.6667, 0.2238], ["C", 0.3333, 0.0, 0.2238], ["C", 0.1667, 0.1667, 0.2238], ["C", 0.3333, 0.5, 0.2238], ["C", 0.5, 0.8333, 0.2238], ["C", 0.5, 0.3333, 0.2238], ["C", 0.6667, 0.6667, 0.2238], ["C", 0.8333, 0.0, 0.2238], ["C", 0.6667, 0.1667, 0.2238], ["C", 0.8333, 0.5, 0.2238], ["C", 0.0, 0.8333, 0.2238], ["C", 0.0, 0.3333, 0.2238], ["H", 0.1667, 0.6667, 0.2462], ["H", 0.3333, 0.0, 0.2462], ["H", 0.1667, 0.1667, 0.2462], ["H", 0.3333, 0.5, 0.2462], ["H", 0.5, 0.8333, 0.2462], ["H", 0.5, 0.3333, 0.2462], ["H", 0.6667, 0.6667, 0.2462], ["H", 0.8333, 0.0, 0.2462], ["H", 0.6667, 0.1667, 0.2462], ["H", 0.8333, 0.5, 0.2462], ["H", 0.0, 0.8333, 0.2462], ["H", 0.0, 0.3333, 0.2462], ["O", 0.2666, 0.2002, 0.9187], ["O", 0.9844, 0.4783, 0.6091], ["O", 0.4768, 0.0546, 0.6895], ["O", 0.9764, 0.6305, 0.8653], ["O", 0.837, 0.6642, 0.6079], ["Al", 0.6524, 0.1282, 0.6728], ["O", 0.9758, 0.3299, 0.656], ["O", 0.8533, 0.7113, 0.8185], ["O", 0.0184, 0.1259, 0.6534], ["Ca", 0.1488, 0.1657, 0.789], ["Al", 0.115, 0.8015, 0.8791], ["Al", 0.54, 0.4325, 0.7076], ["O", 0.0114, 0.5106, 0.7316], ["O", 0.6799, 0.8965, 0.8048], ["Al", 0.6656, 0.0145, 0.7265], ["O", 0.0758, 0.8568, 0.6549], ["Al", 0.1979, 0.1873, 0.7163], ["Al", 0.1743, 0.6629, 0.7236], ["Al", 0.7047, 0.3035, 0.8034], ["Ca", 0.1652, 0.6321, 0.9372], ["O", 0.6683, 0.1234, 0.809], ["Ca", 0.6671, 0.0321, 0.9372], ["O", 0.8341, 0.1702, 0.9648], ["O", 0.4994, 0.8669, 0.8541], ["O", 0.3964, 0.2557, 0.7183], ["O", 0.1896, 0.057, 0.692], ["O", 0.1455, 0.9519, 0.8006], ["Al", 0.7853, 0.075, 0.7862], ["O", 0.0852, 0.6926, 0.81], ["Al", 0.3805, 0.9056, 0.7627], ["O", 0.9619, 0.2049, 0.7946], ["O", 0.6188, 0.5071, 0.6768], ["O", 0.1402, 0.3062, 0.7021], ["O", 0.3668, 0.8357, 0.653], ["O", 0.796, 0.0252, 0.7505], ["Al", 0.0155, 0.9697, 0.6725], ["O", 0.3449, 0.667, 0.9661], ["Ca", 0.4859, 0.4101, 0.9222], ["O", 0.6691, 0.8642, 0.6069], ["O", 0.9014, 0.553, 0.9206], ["Ca", 0.5242, 0.228, 0.7545], ["O", 0.8485, 0.8608, 0.6503], ["Al", 0.8255, 0.9939, 0.6291], ["O", 0.8257, 0.6461, 0.967], ["Ca", 0.0242, 0.4337, 0.789], ["Al", 0.8359, 0.4943, 0.9538], ["Al", 0.9526, 0.1953, 0.6859], ["O", 0.775, 0.1564, 0.7012], ["Ca", 0.4162, 0.6021, 0.7537], ["O", 0.932, 0.0257, 0.7003], ["O", 0.6998, 0.3271, 0.605], ["O", 0.9094, 0.6416, 0.7644], ["Al", 0.1906, 0.1918, 0.9511], ["O", 0.8471, 0.1642, 0.6083], ["O", 0.4945, 0.5015, 0.6073], ["O", 0.5657, 0.6093, 0.8253], ["Ca", 0.9718, 0.8339, 0.9421], ["Al", 0.8487, 0.4772, 0.7452], ["O", 0.4956, 0.001, 0.9657], ["O", 0.138, 0.8291, 0.6069], ["O", 0.9702, 0.9778, 0.6059], ["O", 0.5016, 0.5153, 0.9655], ["Al", 0.9107, 0.962, 0.7374], ["O", 0.5579, 0.3354, 0.7993], ["O", 0.1644, 0.8297, 0.9632], ["Ca", 0.3522, 0.0274, 0.9358], ["Al", 0.3918, 0.8248, 0.6887], ["Ca", 0.668, 0.7452, 0.6828], ["Al", 0.9244, 0.6016, 0.8308], ["Al", 0.9671, 0.8269, 0.6246], ["O", 0.1777, 0.3339, 0.9659], ["O", 0.8543, 0.4243, 0.8218], ["O", 0.9771, 0.8166, 0.896], ["O", 0.3366, 0.6596, 0.6077], ["O", 0.2862, 0.7179, 0.7543], ["O", 0.3305, 0.1731, 0.968], ["Ca", 0.3217, 0.0138, 0.6372], ["Al", 0.4036, 0.9111, 0.879], ["O", 0.6804, 0.0029, 0.6516], ["O", 0.2784, 0.4338, 0.6543], ["O", 0.6855, 0.4754, 0.7334], ["O", 0.5476, 0.8537, 0.7082], ["O", 0.7813, 0.3316, 0.7687], ["Ca", 0.5594, 0.67, 0.8715], ["Al", 0.5529, 0.9407, 0.8206], ["O", 0.5081, 0.7014, 0.6494], ["O", 0.0945, 0.0956, 0.7453], ["O", 0.1743, 0.3462, 0.606], ["O", 0.5144, 0.0377, 0.9028], ["Al", 0.2879, 0.4763, 0.6902], ["O", 0.7093, 0.2856, 0.6547], ["Al", 0.8508, 0.6203, 0.8925], ["O", 0.6511, 0.8233, 0.964], ["Al", 0.9874, 0.7898, 0.79], ["O", 0.3902, 0.8993, 0.8011], ["O", 0.562, 0.0264, 0.7538], ["O", 0.619, 0.6173, 0.7744], ["Al", 0.5044, 0.4693, 0.7999], ["O", 0.2629, 0.6223, 0.6962], ["O", 0.2569, 0.9064, 0.8543], ["Al", 0.7674, 0.6691, 0.7512], ["Al", 0.5199, 0.8581, 0.6312], ["Ca", 0.1426, 0.6659, 0.6382], ["O", 0.4715, 0.6316, 0.9151], ["O", 0.2405, 0.8305, 0.7061], ["Al", 0.23, 0.8707, 0.8181], ["O", 0.4859, 0.976, 0.6078], ["O", 0.8708, 0.8497, 0.7748], ["O", 0.4346, 0.5181, 0.7129], ["O", 0.2459, 0.7974, 0.9009], ["Al", 0.1095, 0.3015, 0.639], ["Al", 0.3179, 0.0223, 0.7098], ["Al", 0.3972, 0.5572, 0.6282], ["O", 0.3188, 0.014, 0.7473], ["Al", 0.4948, 0.6647, 0.9506], ["O", 0.8043, 0.7812, 0.7232], ["Al", 0.8364, 0.3138, 0.6274], ["Al", 0.7147, 0.7467, 0.8037], ["O", 0.6696, 0.5552, 0.8887], ["Ca", 0.6428, 0.4513, 0.6349], ["O", 0.3399, 0.175, 0.6084], ["O", 0.3332, 0.407, 0.7852], ["O", 0.9906, 0.4993, 0.9676], ["O", 0.0306, 0.0321, 0.9651], ["O", 0.6731, 0.3472, 0.9648]]}, "definitions": "The barrier for holes is the channel's valence edge less the insulator's, and that for electrons is the insulator's conduction edge less the channel's. By our own rule, the glass's valence edge passes over one filled level for every 20 anions, which in oxides usually puts it 0.2 to 0.7 eV under the highest, and with nitrogen can put it further. Its conduction edge passes over up to as many empty levels that are spread over fewer than ten atoms.", "run_times": ["r²SCAN and HSE06 on the channel's crystal (8 atoms): 8 s on 16 vCPUs (Intel Xeon).", "melt, quench and vibrations of the glass with PET-MAD, 6 runs (120 atoms): 1,281 to 2,503 s each on 4 vCPUs (AMD EPYC, Intel Xeon).", "r²SCAN relaxation of the glass in the DFT code, 6 runs (120 atoms): 113 to 518 s each on 16 vCPUs (AMD EPYC, Intel Xeon).", "levels of the glass in the DFT code, once with HSE06 and twice with dielectric-dependent PBE0, 6 runs (120 atoms): 210 to 281 s each on 16 vCPUs (AMD EPYC).", "melt and quench of the insulator on the channel with PET-MAD, 10 runs (293 atoms): 1,197 to 1,893 s each on 16 vCPUs (AMD EPYC).", "r²SCAN relaxation of the stack in the DFT code, 10 runs (389 atoms): 230 to 676 s each on 16 vCPUs (Intel Xeon)."]}